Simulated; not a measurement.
{"material": "amorphous Ta₆₇La₃₃ oxide", "nominal_atomic_percent": {"La": 10.41, "O": 68.45, "Ta": 21.14}, "how_its_cells_were_made": "The learned potential PET-MAD-S 1.6 cooled 6 melts of about 102 atoms (starting temperature 4300 to 4500 K) at 95 to 99 K/ps, with its pressure corrected to DFT's, to 45% of their starting temperature, and then to 300 K in a few ps. VASP, in r²SCAN+rVV10 without spin, then relaxed each glass's atoms and volume at 0 K. Springs kept the hot anions from pairing. So fast a quench leaves more disorder than a real glass has, and the composition may really crystallise or unmix.", "cell": "Number 1 of 6. One cell's values scatter about the glass's.", "atoms_in_the_cell": {"La": 11, "O": 69, "Ta": 21}, "structure": {"method": "A learned potential's quench, last relaxed in r²SCAN+rVV10 by our DFT code.", "cubic_cell_side_angstrom": 11.398, "positions_angstrom": {"La": [[10.34, 2.4, 4.71], [4.06, 6.04, 5.75], [2.15, 8.62, 3.44], [6.06, 4.63, 11.09], [2.54, 1.14, 5.25], [7.97, 1.01, 1.56], [8.24, 10.91, 5.22], [0.91, 3.78, 8.03], [9.76, 8.25, 7.98], [0.66, 0.61, 11.15], [7.82, 2.3, 7.7]], "O": [[4.37, 6.67, 11.04], [11.04, 11.39, 9.01], [9.56, 1.07, 6.61], [7.94, 3.57, 10.06], [10.56, 5.66, 7.81], [4.13, 10.17, 7.55], [0.77, 8.18, 11.31], [4.99, 0.84, 4.87], [8.88, 3.85, 6.16], [11.26, 4.69, 5.19], [2.65, 7.98, 6.05], [1.45, 3.02, 4.07], [7.84, 9.15, 6.87], [7.6, 10.6, 0.17], [4.0, 3.93, 0.55], [8.28, 8.55, 4.25], [9.49, 8.56, 10.31], [5.15, 1.91, 9.3], [7.05, 3.28, 3.21], [1.47, 4.52, 1.59], [1.46, 10.36, 2.1], [2.95, 8.28, 9.26], [6.79, 11.08, 3.15], [4.37, 0.25, 2.18], [4.37, 2.72, 3.28], [5.51, 5.87, 2.02], [3.41, 1.52, 7.46], [7.86, 4.94, 1.47], [4.79, 9.33, 0.29], [8.18, 6.59, 6.47], [9.53, 7.45, 1.63], [9.45, 0.43, 3.34], [10.15, 5.0, 0.02], [11.17, 6.27, 2.96], [8.63, 5.88, 3.69], [0.52, 3.07, 10.52], [1.61, 10.72, 6.94], [0.64, 1.92, 6.72], [0.65, 8.37, 8.01], [5.98, 9.67, 5.31], [3.1, 4.29, 6.93], [5.64, 4.53, 4.72], [4.73, 8.73, 2.95], [5.4, 4.68, 8.8], [7.56, 1.8, 5.19], [5.97, 2.21, 0.82], [9.65, 1.74, 11.33], [2.67, 0.06, 9.9], [10.97, 9.14, 3.41], [6.13, 6.8, 4.33], [6.97, 8.65, 9.12], [2.91, 7.62, 1.36], [10.48, 7.26, 5.45], [6.72, 7.76, 0.53], [2.53, 1.97, 0.62], [10.09, 2.96, 8.63], [10.36, 3.84, 2.69], [0.17, 1.36, 1.93], [5.64, 2.92, 6.65], [0.39, 0.3, 4.6], [2.41, 5.88, 4.03], [10.3, 10.01, 6.54], [3.21, 10.4, 4.39], [10.4, 10.42, 0.97], [5.55, 10.59, 9.52], [6.78, 0.04, 7.39], [2.86, 3.45, 9.45], [1.84, 5.64, 10.45], [5.55, 7.76, 6.91]], "Ta": [[4.33, 3.35, 8.14], [10.44, 8.65, 0.42], [4.28, 2.02, 1.57], [5.06, 10.56, 3.75], [9.89, 7.7, 3.75], [6.51, 9.36, 10.85], [2.55, 7.3, 10.82], [11.18, 0.14, 7.2], [5.92, 2.54, 4.74], [2.27, 9.02, 7.53], [9.78, 3.32, 10.42], [6.8, 5.2, 3.26], [9.69, 5.31, 1.81], [4.08, 0.36, 8.83], [11.32, 11.2, 2.83], [4.92, 7.68, 1.32], [9.79, 5.47, 6.17], [2.18, 3.8, 11.35], [6.96, 7.83, 5.65], [6.1, 9.74, 7.73], [1.08, 4.72, 3.46]]}}, "density": {"method": "The volume that VASP's r²SCAN+rVV10 gave after the learned potential's quench.", "known_error": "It was 4% from the measured density (root mean square) in 45 oxide glasses and dense films.", "g_per_cm3": 7.21}, "thermal_conductivity": {"method": "Calculated by the harmonic theory of Allen and Feldman, in r²SCAN+rVV10 without spin, by our plane-wave PAW DFT code. That relaxed the cell's atoms again at its volume, to 0.003 eV/Å, and found its force constants by perturbation theory, at 500 eV and Γ. They were interpolated to 4×4×4 wavevectors, with the long-ranged forces of the Born charges. A mode's diffusivity sums its couplings to the others by the heat flux, and we gave that sum's delta function a Gaussian's standard deviation of 0.98 meV, which is four spacings of the lower half of the modes. The modes have Bose–Einstein statistics, and the structure is frozen at every temperature. Anharmonicity, the long free paths of sound waves, any electrons' heat and a film's interfaces are left out.", "known_error": "It usually reads low, and it failed its check on films. For about 55 bulk oxide glasses at room temperature, it gave a median 0.8 of the measured value, and 0.65 to 1.1 for eight in ten. About a quarter of those were measured as diffusivities, which we multiplied by our own heat capacities. For 19 oxide and nitride films the median was 0.8 too, but that range was 0.5 to 1.6, and it predicted the changes between one laboratory's films no better than assuming none. In–Zn and In–Ga–Zn oxides read 0.45 to 0.75, and no oxide of Hf or Zr could be checked. Other temperatures are nearly unchecked, and the cold values can be much lower still, as Si₃N₄'s was at 100 K.", "at_300_k_w_per_m_k": 0.642, "along_x_y_and_z_at_300_k_w_per_m_k": [0.67, 0.632, 0.624], "by_temperature_w_per_m_k": {"100 K": 0.354, "150 K": 0.464, "200 K": 0.543, "250 K": 0.6, "300 K": 0.642, "400 K": 0.696, "500 K": 0.727, "600 K": 0.746}}, "dielectric_response": {"method": "Perturbation theory in r²SCAN+rVV10 by our DFT code, on a shifted 2×2×2 mesh, with the ions' part from the harmonic modes at Γ. One soft mode can dominate that part in a cell.", "known_error": "These weren't themselves checked against measurements. In 356 oxide cells both constants were a median 2% above those of a method in VASP, whose static constant erred by about 25% against measured oxides. That one was 1.6 to 1.8 times too high for five of nine films with much La or Zr, and only 0.4 to 0.6 of the four highest measured constants, those of Nb₂O₅, SrTa₂O₆, LaLuO₃ and a bismuth borate.", "electronic_dielectric_constant": 4.09, "static_dielectric_constant": 17.9, "mean_born_charges_e": {"La": 4.42, "O": -2.4, "Ta": 5.57}}, "run_times": ["r²SCAN+rVV10 relaxation, perturbation theory with a field and Allen–Feldman sums in our DFT code (101 atoms): 744 s on 16 vCPUs (AMD EPYC)."]}